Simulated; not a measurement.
{"formula": "SbOF3", "space_group": "P-1", "property": "point defect", "of": {"defect": "F on O's site", "site": ["O", "2i", 0.0314, 0.7688, 0.6785]}, "method": {"name": "HSE06 supercell at one k-point, with the atoms held where r²SCAN+rVV10 left them after a search in PBEsol, and corrected for its size", "program": "VASP 6.6.1, with our DFT code for the band gap and the permittivities, and pydefect 0.10.1 for the correction"}, "notes": ["Charges from +1 to −1 were calculated, in a supercell of 60 atoms whose images lie 9.6 Å apart. There, at one mean-value k-point, away from Γ, VASP relaxed 13 defect structures with PBEsol, and then, with r²SCAN+rVV10, the best at each charge that the defect held. A relaxation stops, often at its first step in the second functional, once it is predicted to gain under 4 meV more in the first or 8 meV in the second, and that gain is counted. One that runs out of steps may have up to 50 meV left. The size correction (after Kumagai and Oba) uses a static permittivity of 2.9 to 7.2 by axis. Of two sites it is on the one that is lowest at a charge of +1, by 0.12 eV in PBEsol. Its other charges were started only there, and on another site its levels may differ.", "VASP then ran HSE06 on three of the defect's structures and on the perfect cell, with the atoms held. Those are the states that were stable in r²SCAN or might become so, and the hybrid hasn't tested any other charge. The valence-band top is the perfect cell's highest level, moved by r²SCAN's step from its k-point to the true top, and the gap of 4.9 eV is HSE06's by our DFT code. These values leave out spin–orbit coupling, which hardly changes the ground state's gap.", "Only the nearest neighbours are listed, so longer bonds may be left out.", "The remaining notes are on the crystal's structure and ground state.", "The gap of a halide in r²SCAN+rVV10 is typically 25 to 35% too narrow, by our tests."], "caution": "Some of these results are doubtful; see the notes after them.", "values": {"host_band_gap_eV": 4.9, "stable_charges": [1, -1], "transition_levels": [{"charges": "+1/-1", "above_valence_band_eV": 3.42, "below_conduction_band_eV": 1.48}]}, "structure": {"cell": {"a": 5.428, "b": 7.787, "c": 8.277, "alpha": 95.44, "beta": 115.02, "gamma": 100.42}, "sites": [["Sb", "2i", 0.0284, 0.0281, 0.2103], ["Sb", "2i", 0.0877, 0.3159, 0.5736], ["O", "2i", 0.0314, 0.7688, 0.6785], ["O", "2i", 0.1288, 0.8903, 0.3969], ["F", "2i", 0.0641, 0.8587, 0.0159], ["F", "2i", 0.184, 0.4475, 0.8003], ["F", "2i", 0.2336, 0.559, 0.5192], ["F", "2i", 0.3437, 0.1038, 0.9061], ["F", "2i", 0.4011, 0.1293, 0.2699], ["F", "2i", 0.4458, 0.2766, 0.6463]], "relaxed_in": "r²SCAN+rVV10", "starting_structure": "a calculated one from the Alexandria database"}, "ground_state": {"method": "r²SCAN+rVV10", "program": "our DFT code", "energy_above_hull_meV_per_atom": 33, "magnetic_order": "none"}, "notes_on_the_results": {"notes": ["As the Fermi level rises through the gap, the defect's charge goes from +1 to −1. (+1/−1) lies 3.42 eV above the valence-band top and 1.48 eV below the conduction-band bottom. It takes more than one electron at once (negative U), and there the charge 0 lies 0.26 eV higher.", "Counting from the valence-band top, the study from r²SCAN+rVV10's energies, in the same gap, has (+1/−1) at 3.50 eV.", "At a charge of +1, it has 2 Sb at 2.02 to 2.08 Å, where O had 2 Sb at 1.91 Å. At a charge of −1, it has 1 Sb at 1.86 Å, where O had 2 Sb at 1.91 Å (of which 1 Sb is now 3.10 Å away), and one F atom has moved 1.3 Å away from the defect's site.", "HSE06 often makes so wide a gap too narrow, by a few tenths of an eV or, in the widest, by over 2 eV, so levels may lie further from one edge or both than is given, and one just inside the true gap may be missed.", "The remaining notes are on the crystal's structure and ground state.", "The crystal's relaxation moved far from the starting structure.", "Another structure of this formula, one built by analogy with a form of IOF₃, in space group P2_12_12_1, whose strongest bonds, judged by their lengths, form a three-dimensional network, lies 27 meV per atom below the crystal."], "on_the_method": {"known_error": "This sort of defect wasn't checked systematically, but donors' levels deeper than 0.1 eV were 0.3 eV from measured ones on average, and anion vacancies' 0.5 eV."}}, "run_times": {"this_property": ["Our DFT code, r²SCAN single point (20 atoms, 40 k-points): 17 s on 4 vCPUs (AMD EPYC).", "Our DFT code, r²SCAN single point (20 atoms, 140 k-points): 16 s on 16 vCPUs (AMD EPYC).", "Our DFT code, r²SCAN single point with band energies, 2 runs (20 atoms, 40 k-points): 8 s (bands at 14 k-points) and 24 s (bands at 128 k-points) on 16 vCPUs (AMD EPYC).", "Our DFT code, HSE06 single point with band energies (20 atoms, 18 k-points, bands at 1 k-point): 51 s on 16 vCPUs (AMD EPYC).", "Our DFT code, r²SCAN single point with band energies (20 atoms, 72 k-points, bands at 4 k-points): 8 s on 16 vCPUs (AMD EPYC).", "Our DFT code, r²SCAN DFPT Γ-point phonons, permittivity and Born charges with their ground state (20 atoms, 40 k-points, further k-points of its own for the field's response): 82 s on 16 vCPUs (Intel Xeon).", "pydefect, finite-size charge corrections, 14 runs: 2 to 3 s each on 4 vCPUs (AMD EPYC), summing to 29 s.", "Its runs, timed or not, include those on the perfect crystal, and the semilocal search for the defect's structures."]}}